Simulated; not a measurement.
{"formula": "C5H6OS2", "space_group": "P2_1/c", "property": "effective masses", "method": {"name": "r²SCAN+rVV10 without spin–orbit coupling or phonons, as the bare bands' conductivity masses, averaged over each edge's carriers at 300 K", "program": "The DFT code and BoltzTraP2 26.3.1"}, "notes": ["A carrier's mass is the harmonic mean over directions.", "The distance to the next band is the least at one k-point, among the states within 0.1 eV of the edge.", "Coordinates of k are in the reciprocal axes of the conventional cell.", "The remaining notes are on the crystal's structure and ground state.", "In a crystal of molecules, the gap in r²SCAN+rVV10 was typically 35 to 45% narrower than by G₀W₀ in our tests."], "structure": {"cell": {"a": 3.802, "b": 12.034, "c": 13.242, "beta": 89.87}, "sites": [["C", "4e", 0.0324, 0.1059, 0.0754], ["C", "4e", 0.0862, 0.1848, 0.5988], ["C", "4e", 0.0606, 0.648, 1.0002], ["C", "4e", 0.1268, 0.2095, 0.1307], ["C", "4e", 0.3778, 0.1671, 0.7794], ["H", "4e", 0.1009, 0.6246, 0.4952], ["H", "4e", 0.143, 0.1108, 0.4521], ["H", "4e", 0.139, 0.5529, 0.3788], ["H", "4e", 0.1756, 0.7173, 0.0414], ["H", "4e", 0.2672, 0.0572, 0.0581], ["H", "4e", 0.2646, 0.5851, 0.989], ["O", "4e", 0.4902, 0.6339, 0.6429], ["S", "4e", 0.2264, 0.0802, 0.6808], ["S", "4e", 0.3088, 0.1913, 0.2502]], "relaxed_in": "r²SCAN+rVV10", "starting_structure": "a measured one from the Crystallography Open Database"}, "values": {"electron_mass_mₑ": 3.0, "electron_masses_by_direction_mₑ": {"along b": 2.1, "along a": 2.2, "along c": 15}, "electron_density_of_states_mass_mₑ": 4.8, "effective_density_of_conduction_states_at_300_K_per_cm3": 2.6e+20, "conduction_bottom_at": "near k = (0.48, 0, 0.29)", "distance_to_the_next_conduction_band_eV": 0.0, "hole_mass_mₑ": 12, "hole_masses_by_direction_mₑ": {"at 6° from a": 8.5, "at 6° from the normal to the ab plane": 14, "along b": 17}, "hole_density_of_states_mass_mₑ": 11, "effective_density_of_valence_states_at_300_K_per_cm3": 9.4e+20, "valence_top_at": "near k = (0.24, 0, 0.02)", "distance_to_the_next_valence_band_eV": 0.0}, "ground_state": {"method": "r²SCAN+rVV10", "program": "dft", "energy_above_hull_meV_per_atom": 149, "magnetic_order": "none"}, "notes_on_the_results": {"notes": ["The remaining notes are on the crystal's structure and ground state.", "Its volume ends 5% smaller than in the measured structure from which it began. The calculation leaves out thermal and zero-point expansion."], "on_the_method": {"known_error": "We have no test on crystals of molecules or on bands as narrow as its electrons' and holes', whose masses depend strongly on the functional, and whose real carriers often hop as small polarons."}}, "run_times": {"this_property": ["r²SCAN+rVV10 single point with band energies, 7 runs (56 atoms, 20 k-points): from 8 s (bands at 2 k-points) to 46 s (bands at 320 k-points) on 16 vCPUs, summing to 3.5 min.", "BoltzTraP2, band interpolation and Boltzmann transport (56 atoms, 10 bands, 529 irreducible k-points): 17 s on 4 vCPUs (Intel Xeon).", "Together these used 58 vCPU-minutes."]}}